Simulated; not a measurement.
{"material": "amorphous SiO₂/largely crystalline HfO₂ with an oxide layer of 75% Lu and 25% Rb", "family": "dipole layers between amorphous silica and largely crystalline hafnia", "design": {"dopant": "Rb", "codopant": "Lu", "share": 75}, "added_cations_1e14_per_cm2": {"Lu": 5.44, "Rb": 1.81}, "method": "Learned potentials made this structure. NEP89 quenched the two films, and PET-MAD relaxed them, and then, with every mass set to 25 u, melted the middle of the stack at 5000 K, held it at 3200 K for 4.5 ps, cooled it to 1400 K in 9 ps and then to 100 K, and relaxed it. r²SCAN at 500 eV (PAW, Γ point, dipole correction) then relaxed it for up to 12 steps, towards 0.12 eV/Å. Atoms tagged 0 stayed where the potentials put them, and those tagged 2 moved as one body. The undoped stacks' and crystalline oxides' values were calculated beforehand in the DFT code, with the same PAW files. A threshold shift is the vacuum step of a blank, which is the same stack with a layer of HfO₂, less this stack's.", "check_against_measurements": "This method missed its check: for six elements, differences between mean shifts were 0.32 V off, where 0.25 was allowed and predicting no change gives 0.44. That supports a large change's direction, and not its size. The other quantities are unchecked. No measured shift was compared for Lu. No measured shift was compared for Rb.", "limits": "There is no silicon channel, gate metal or fixed charge, and the layer was put at the interface by hand. The potentials have no explicit long-range electrostatics. PET-MAD's energies favour large dipoles more than r²SCAN's do, so it probably exaggerates differences between layers. The slab's free faces can set its gap. The melt's height is fixed by an assumed volume for each oxide, which the added thickness mostly repeats.", "note": "This is one small glass. Its step scatters from glass to glass by 0.6 to 1.2 V, depending on the layer, so only the mean of many is a prediction. A state's shares are as the DFT code divides it among the atoms, and another division would give other shares.", "zero_of_the_shifts": "The blank only adds HfO₂ to HfO₂, which should shift nothing, yet its vacuum step lies 0.26 ± 0.05 V from that of the stack with no layer, for an unknown cause. So the zero of these shifts is unsure by about that much, and those from the blank were mostly more negative than the measured ones.", "threshold_shift_of_all_cells_V": {"mean": -0.663, "standard_error": 0.092, "cells": 127, "mean_from_the_stack_with_no_layer": -0.401}, "r2SCAN": {"vacuum_step_hafnia_less_silica_eV": -0.771, "slab_gap_eV": 4.101, "highest_filled_state_shares": {"O": 0.8, "Si": 0.01, "Hf": 0.01, "Lu": 0.17, "Rb": 0.01}, "lowest_empty_state_shares": {"O": 0.41, "Si": 0.0, "Hf": 0.57, "Lu": 0.01, "Rb": 0.0}, "threshold_shift_V": -0.788, "largest_force_left_eV_per_angstrom": 0.109, "dopants": {"Lu": {"effective_coordination_number": 5.26, "oxygen_bond_angstrom": 2.222, "share_of_its_oxygens_on_Si": 0.58, "share_of_its_oxygens_on_Hf": 0.58}, "Rb": {"effective_coordination_number": 6.57, "oxygen_bond_angstrom": 2.986, "share_of_its_oxygens_on_Si": 0.67, "share_of_its_oxygens_on_Hf": 0.53}}, "Si_O_Si_bridges": 40, "oxygens_on_one_Si": 16, "O_O_bonds": 0}, "structure_from_the_learned_potentials": {"cell_angstrom": [10.5, 10.5, 29.0], "elements": "O O Si O O O O Si Si O O Si O O O Si O O Si Si Si O O Si O O O Si O O Si Si O O O O O Si Si O O O Si Si O O Si O O Si O O O O O O O O O Si O Si Si O O O O Si Si O O Si O Hf O Hf O Hf Hf O O Hf Hf O O O O Hf O O O O O O O Hf O Hf O Hf O Hf O O Hf O O Hf O O O Hf O Hf O O O O O Hf O O O Hf O O O O Hf Hf O Hf Hf Hf O O O Hf O O O O O Hf O O Lu O Lu Lu O O Rb O Lu O O Lu O Lu O Rb", "tags": "011101000101001110010010000011001100010010101110111010100001101011110111112211121121222211222112111112122111222222221111121112121221121222211222111111111111111111", "positions_angstrom": [[2.293, 9.936, 7.174], [7.914, 0.446, 9.798], [6.197, 8.286, 11.969], [2.783, 5.386, 10.743], [10.026, 10.475, 7.379], [10.041, 8.861, 14.532], [7.614, 9.796, 6.071], [3.198, 8.731, 6.58], [0.568, 2.601, 8.647], [8.79, 3.552, 15.439], [9.346, 1.275, 5.282], [4.318, 0.019, 11.849], [1.461, 1.271, 8.655], [9.196, 4.045, 5.414], [6.221, 3.246, 15.983], [6.907, 6.75, 9.574], [7.624, 9.124, 12.13], [6.15, 9.936, 8.226], [1.002, 10.329, 8.074], [7.32, 5.704, 12.307], [3.392, 6.002, 7.456], [3.493, 7.612, 7.733], [7.028, 4.358, 13.114], [0.441, 7.893, 5.78], [5.853, 1.203, 6.264], [0.282, 7.858, 7.421], [1.754, 5.787, 7.523], [6.083, 5.442, 6.722], [6.971, 5.533, 10.7], [5.29, 0.346, 10.57], [0.398, 6.431, 8.232], [9.341, 2.633, 6.203], [5.967, 7.854, 10.405], [3.966, 3.109, 10.54], [2.081, 8.043, 5.508], [0.166, 2.857, 7.105], [4.703, 9.292, 6.098], [3.088, 4.146, 9.736], [6.062, 10.117, 6.61], [10.09, 9.16, 5.198], [8.12, 3.667, 17.788], [6.029, 2.026, 8.725], [10.198, 5.66, 13.163], [9.2, 10.286, 5.974], [0.812, 9.512, 9.49], [1.558, 3.685, 9.31], [1.594, 9.29, 10.975], [9.614, 5.577, 7.636], [9.322, 0.937, 11.939], [7.578, 4.161, 16.317], [9.768, 2.376, 9.646], [6.267, 6.156, 8.165], [6.369, 6.94, 12.887], [4.55, 5.86, 6.255], [2.726, 10.387, 11.395], [10.116, 6.56, 5.268], [7.469, 5.895, 5.948], [5.995, 3.833, 6.726], [8.076, 2.392, 7.183], [6.305, 0.56, 9.368], [4.899, 9.123, 12.467], [9.087, 5.544, 6.059], [8.666, 1.705, 10.663], [3.85, 4.76, 8.426], [2.44, 7.917, 10.881], [0.982, 6.307, 12.405], [8.307, 7.527, 9.421], [1.677, 6.499, 10.987], [6.465, 2.39, 7.208], [7.518, 2.622, 11.272], [0.507, 6.517, 9.819], [0.096, 7.625, 15.408], [7.261, 1.21, 14.09], [0.66, 2.241, 19.669], [4.606, 0.514, 21.792], [8.098, 1.776, 23.371], [6.675, 1.861, 19.916], [5.042, 8.828, 18.769], [8.893, 7.846, 18.492], [6.344, 2.927, 23.8], [9.602, 6.346, 19.45], [7.999, 3.389, 19.714], [9.844, 4.362, 22.269], [2.643, 1.84, 19.634], [4.605, 5.764, 21.787], [9.851, 0.485, 23.745], [1.094, 0.519, 21.788], [4.6, 7.023, 23.368], [10.23, 4.08, 13.013], [3.319, 2.596, 15.909], [9.854, 8.177, 23.798], [8.101, 8.492, 21.985], [4.603, 8.491, 21.98], [5.47, 0.332, 18.051], [1.709, 7.647, 15.698], [4.599, 1.776, 23.371], [4.578, 3.031, 18.696], [4.564, 4.99, 19.422], [8.028, 0.658, 17.186], [4.519, 4.186, 15.386], [7.134, 9.33, 15.077], [1.096, 1.777, 23.37], [4.45, 1.219, 12.87], [1.095, 3.243, 21.978], [1.097, 7.027, 23.365], [3.631, 9.812, 19.762], [0.975, 1.626, 17.687], [0.937, 5.622, 19.584], [6.354, 0.486, 23.743], [4.598, 3.238, 21.976], [2.847, 5.734, 23.73], [9.851, 9.614, 22.272], [8.094, 5.769, 21.788], [2.846, 4.357, 22.266], [8.095, 3.242, 21.98], [1.089, 5.767, 21.785], [2.793, 4.664, 20.214], [6.995, 8.255, 17.946], [4.597, 6.841, 18.731], [2.746, 2.955, 17.747], [4.416, 8.569, 16.799], [2.848, 8.174, 23.796], [4.275, 3.974, 13.527], [4.616, 1.18, 19.747], [9.938, 3.92, 20.258], [6.349, 5.734, 23.744], [9.252, 1.665, 19.365], [6.348, 8.176, 23.802], [8.618, 10.134, 13.862], [6.354, 9.609, 22.274], [8.106, 0.519, 21.79], [3.152, 6.948, 16.916], [7.733, 0.252, 19.176], [6.347, 4.361, 22.271], [1.055, 3.93, 18.446], [9.846, 2.928, 23.798], [2.848, 0.485, 23.738], [8.1, 7.024, 23.372], [2.847, 2.926, 23.796], [7.25, 5.712, 16.263], [6.332, 9.637, 20.182], [1.1, 8.494, 21.974], [9.844, 5.735, 23.74], [2.851, 9.61, 22.271], [9.825, 7.744, 16.823], [0.281, 9.126, 11.854], [5.417, 2.988, 12.077], [4.518, 6.227, 15.513], [6.269, 7.535, 15.906], [9.105, 9.098, 10.539], [8.846, 6.254, 12.442], [10.251, 6.203, 14.688], [1.898, 2.574, 12.601], [3.461, 4.868, 17.375], [8.622, 2.765, 13.421], [9.823, 1.107, 14.692], [6.403, 4.56, 20.134], [9.624, 1.924, 16.627], [9.249, 9.444, 19.586], [6.347, 0.705, 15.935], [1.825, 6.891, 18.458], [2.066, 10.403, 15.092]]}, "structure_after_r2SCAN": {"cell_angstrom": [10.5, 10.5, 29.0], "elements": "O O Si O O O O Si Si O O Si O O O Si O O Si Si Si O O Si O O O Si O O Si Si O O O O O Si Si O O O Si Si O O Si O O Si O O O O O O O O O Si O Si Si O O O O Si Si O O Si O Hf O Hf O Hf Hf O O Hf Hf O O O O Hf O O O O O O O Hf O Hf O Hf O Hf O O Hf O O Hf O O O Hf O Hf O O O O O Hf O O O Hf O O O O Hf Hf O Hf Hf Hf O O O Hf O O O O O Hf O O Lu O Lu Lu O O Rb O Lu O O Lu O Lu O Rb", "tags": "011101000101001110010010000011001100010010101110111010100001101011110111112211121121222211222112111112122111222222221111121112121221121222211222111111111111111111", "positions_angstrom": [[2.293, 9.936, 7.174], [7.895, 0.458, 9.742], [6.025, 8.3, 11.837], [2.756, 5.342, 10.76], [10.026, 10.475, 7.379], [9.383, 8.877, 14.198], [7.614, 9.796, 6.071], [3.198, 8.731, 6.58], [0.568, 2.601, 8.647], [8.383, 3.778, 15.205], [9.346, 1.275, 5.282], [4.209, 0.02, 11.816], [1.461, 1.271, 8.655], [9.196, 4.045, 5.414], [5.77, 3.454, 15.656], [6.867, 6.814, 9.53], [7.384, 9.218, 12.0], [6.15, 9.936, 8.226], [1.002, 10.329, 8.074], [7.202, 5.755, 12.211], [3.392, 6.002, 7.456], [3.493, 7.612, 7.733], [6.87, 4.413, 12.994], [0.441, 7.893, 5.78], [5.853, 1.203, 6.264], [0.282, 7.858, 7.421], [1.754, 5.787, 7.523], [6.083, 5.442, 6.722], [6.898, 5.592, 10.62], [5.321, 0.44, 10.656], [0.398, 6.431, 8.232], [9.341, 2.633, 6.203], [5.818, 7.866, 10.286], [3.969, 3.051, 10.504], [2.081, 8.043, 5.508], [0.166, 2.857, 7.105], [4.703, 9.292, 6.098], [3.104, 4.123, 9.736], [6.062, 10.117, 6.61], [10.09, 9.16, 5.198], [7.56, 3.972, 17.48], [6.029, 2.026, 8.725], [10.075, 5.696, 13.057], [9.2, 10.286, 5.974], [0.79, 9.476, 9.449], [1.564, 3.676, 9.305], [1.602, 9.261, 10.898], [9.614, 5.577, 7.636], [9.182, 0.908, 11.88], [7.106, 4.405, 15.969], [9.784, 2.37, 9.64], [6.267, 6.156, 8.165], [6.25, 6.995, 12.801], [4.55, 5.86, 6.255], [2.71, 10.414, 11.17], [10.116, 6.56, 5.268], [7.469, 5.895, 5.948], [5.995, 3.833, 6.726], [8.076, 2.392, 7.183], [6.282, 0.567, 9.372], [4.705, 9.07, 12.358], [9.087, 5.544, 6.059], [8.622, 1.723, 10.583], [3.85, 4.76, 8.426], [2.436, 7.881, 10.833], [0.916, 6.328, 12.387], [8.246, 7.632, 9.441], [1.662, 6.473, 10.983], [6.465, 2.39, 7.208], [7.524, 2.726, 11.126], [0.487, 6.489, 9.818], [-0.424, 7.772, 15.151], [6.771, 1.52, 13.662], [0.094, 2.349, 19.337], [3.992, 0.693, 21.397], [7.484, 1.954, 22.976], [6.081, 2.017, 19.497], [4.401, 9.002, 18.374], [8.262, 7.976, 18.159], [5.73, 3.106, 23.405], [9.0, 6.5, 19.128], [7.395, 3.541, 19.358], [9.23, 4.54, 21.873], [2.085, 2.04, 19.309], [3.991, 5.942, 21.391], [9.237, 0.664, 23.35], [0.48, 0.698, 21.392], [3.986, 7.202, 22.973], [10.15, 4.115, 12.93], [2.97, 2.64, 15.617], [9.239, 8.355, 23.403], [7.487, 8.67, 21.59], [3.988, 8.669, 21.584], [4.796, 0.5, 17.633], [1.169, 7.974, 15.407], [3.984, 1.955, 22.976], [3.996, 3.216, 18.339], [3.958, 5.157, 19.063], [7.298, 0.959, 16.767], [4.044, 4.352, 15.114], [6.464, 9.632, 14.789], [0.481, 1.955, 22.974], [4.201, 1.121, 12.959], [0.48, 3.422, 21.583], [0.483, 7.206, 22.97], [2.992, 9.965, 19.393], [0.474, 1.706, 17.381], [0.323, 5.737, 19.173], [5.74, 0.664, 23.347], [3.983, 3.416, 21.581], [2.233, 5.913, 23.335], [9.236, 9.792, 21.876], [7.479, 5.948, 21.392], [2.232, 4.536, 21.87], [7.481, 3.421, 21.585], [0.475, 5.946, 21.39], [2.175, 4.822, 19.818], [6.383, 8.445, 17.581], [3.987, 6.996, 18.331], [2.178, 3.078, 17.383], [3.805, 8.73, 16.416], [2.234, 8.352, 23.401], [4.034, 3.98, 13.279], [4.03, 1.329, 19.369], [9.344, 4.036, 19.88], [5.734, 5.913, 23.349], [8.666, 1.818, 18.876], [5.734, 8.354, 23.406], [8.058, 10.316, 13.752], [5.739, 9.788, 21.878], [7.492, 0.697, 21.394], [2.576, 7.098, 16.537], [7.092, 0.412, 18.705], [5.732, 4.539, 21.875], [0.432, 4.027, 18.048], [9.231, 3.106, 23.403], [2.234, 0.663, 23.343], [7.485, 7.202, 22.977], [2.233, 3.104, 23.401], [6.721, 5.941, 15.863], [5.676, 9.866, 19.78], [0.486, 8.672, 21.579], [9.23, 5.914, 23.345], [2.237, 9.788, 21.876], [9.256, 7.911, 16.534], [0.35, 9.158, 11.852], [5.402, 2.86, 12.126], [3.952, 6.396, 15.136], [5.67, 7.751, 15.511], [9.093, 9.136, 10.647], [8.744, 6.285, 12.3], [9.97, 6.247, 14.575], [1.755, 2.562, 12.31], [2.838, 4.994, 16.955], [8.479, 2.86, 13.266], [9.28, 1.217, 14.62], [5.8, 4.724, 19.754], [9.044, 2.16, 16.505], [8.606, 9.613, 19.176], [5.592, 1.07, 15.474], [1.232, 6.989, 18.063], [1.488, 10.609, 14.865]]}, "run_times": ["melt and quench of 2 cells with the learned potential PET-MAD, 64 runs (162 atoms): 2,003 to 5,338 s each on 4 vCPUs (AMD EPYC, Intel Xeon).", "r²SCAN relaxation, 128 runs (162 atoms): 145 to 901 s each on 16 vCPUs (AMD EPYC, Intel Xeon).", "HSE06 single point, 4 runs (162 atoms): 586 to 920 s each on 16 vCPUs (AMD EPYC, Intel Xeon)."]}